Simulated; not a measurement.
{"formula": "ZrRh3In2", "space_group": "P4/mmm", "property": "relaxed structure and formation energy", "method": {"name": "r²SCAN", "program": "dft", "known_error": "On alloys and other crystals with few anions or none in our tests, it missed measured formation enthalpies by 0.05 eV per atom and volumes by 1.5% on average. Its competing phases and elements may have used any of our builds. Put on one zero, their energies agreed within 0.13 meV per atom in nine of ten, but about one magnetic run in fifty ended in another state."}, "notes": ["A learned potential took the relaxation's first steps, and DFT finished it. No distortion of lower symmetry was looked for, except any that an order of spins or orbitals brings, so the crystal may be unstable against one.", "The hull is built from a list of measured and predicted phases of these elements, in the same method. Most of those were relaxed by a learned potential and then loosely by DFT, which in a few left the potential's cell as it was.", "In our tests the cohesive energies of 22 transition metals missed by 0.4 eV per atom on average, and a compound carries its elements' errors in proportion.", "The states at the Fermi level are averaged over about 0.1 eV.", "A label such as Rh1 counts that element's sites, in the structure's order.", "The formation energy is relative to ω-Zr (lower in r²SCAN than its usual form), fcc Rh and tetragonal In.", "Our list of phases has no other structure of this formula, so none was compared."], "caution": "Some of these results are doubtful; see the notes after them.", "structure": {"cell": {"a": 3.303, "c": 9.297}, "sites": [["Zr", "1a", 0, 0, 0], ["Rh", "1d", 0.5, 0.5, 0.5], ["Rh", "2h", 0.5, 0.5, 0.1636], ["In", "2g", 0, 0, 0.3365]], "relaxed_in": "r²SCAN", "before_relaxation": {"source": "a calculated one from the Alexandria database", "space_group": "P4/mmm", "cell": {"a": 3.334, "c": 9.363}, "sites": [["Zr", "1a", 0, 0, 0], ["Rh", "1d", 0.5, 0.5, 0.5], ["Rh", "2h", 0.5, 0.5, 0.1633], ["In", "2g", 0, 0, 0.3361]]}}, "values": {"formation_energy_eV_per_atom": -0.682, "energy_above_hull_meV_per_atom": 61, "cohesive_energy_eV_per_atom": 5.15, "band_gap_eV": 0.0, "states_at_fermi_level_per_eV_per_atom": 0.41, "unenhanced_sommerfeld_coefficient_mJ_per_K2_per_mol_of_atoms": 0.96, "density_g_per_cm3": 10.31, "volume_Å3_per_atom": 16.91, "magnetic_order": "none", "dimensions_of_bonding": 3, "is_polar": false, "nearest_neighbours_Å": {"Rh–In": 2.79, "Zr–Rh": 2.79}, "neighbours": {"Zr": "8 Rh at 2.79 Å, 2 In at 3.13 Å and 4 Zr at 3.30 Å", "Rh1": "8 In at 2.79 Å and 2 Rh at 3.13 Å", "Rh2": "4 Zr at 2.79 Å, 4 In at 2.84 Å and 6 Rh (1 at 3.04, 1 at 3.13 and 4 at 3.30 Å)", "In": "8 Rh (4 at 2.79 and 4 at 2.84 Å), 5 In (1 at 3.04 and 4 at 3.30 Å) and 1 Zr at 3.13 Å"}, "lowest_mixture_of_other_formulas": [{"formula": "ZrRh6In5", "space_group": "Cmmm", "share_of_atoms": 0.5, "formation_energy_eV_per_atom": -0.635, "structure_is_from": "Alexandria"}, {"formula": "Rh2ZrIn", "space_group": "I4/mmm", "share_of_atoms": 0.5, "formation_energy_eV_per_atom": -0.85, "structure_is_from": "OQMD"}], "energy_above_that_mixture_meV_per_atom": 61}, "notes_on_the_results": {"notes": ["In a separate calculation of its elastic constants at 0 K, a strain lowered the structure's energy, so it came out mechanically unstable. These values are for it undistorted.", "No lower state came from starting with parallel or opposed spins."]}, "run_times": {"relaxation_and_ground_state": ["The learned potential PET-MAD, first guess at the structure, which DFT may not use (6 atoms): 12 s on 4 vCPUs (AMD EPYC).", "r²SCAN single point, 12 runs: from 9 s (6 atoms, 324 k-points, light settings) to 39 s (12 atoms, 200 k-points, spin-polarised, light settings) on 4 vCPUs (Intel Xeon), summing to 3.7 min.", "r²SCAN relaxation (6 atoms, 384 k-points, 6 steps): 22 s on 4 vCPUs (Intel Xeon).", "r²SCAN single point with band energies (6 atoms, 432 k-points, bands at 205 k-points): 20 s on 4 vCPUs (Intel Xeon).", "Together these used 18 vCPU-minutes."]}}